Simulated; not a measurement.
{"formula": "KCu2AsS3", "space_group": "P-1", "property": "Bader charges", "method": {"name": "r²SCAN, with Bader's analysis of the density", "program": "our DFT code", "known_error": "In our tests on over 100 crystals, our DFT code's and VASP's mean charges of an element differed by 0.01 e in the median, and by about 0.3 e at most, in perchlorates, where our DFT code's match a calculation with all the electrons."}, "notes": ["Sites are numbered by element in the order of the structure's list, and are given only where an element's atoms differ by 0.05 e or more.", "A Bader charge is not an oxidation state: in a salt it's usually smaller, and in an alloy it also counts how the atoms share the space.", "Our own script averages the atoms' charges, and gives any maximum of the density on a bond between two like atoms of a non-metal or metalloid to those atoms.", "The remaining notes are on the crystal's structure and ground state.", "r²SCAN puts Cu's and Ag's filled d levels too high, so such a compound's gap is typically 0.6 to 1.1 eV too narrow, and can close."], "values": {"mean_charges_e": {"K": 0.83, "Cu": 0.5, "As": 0.74, "S": -0.86}, "charges_of_unlike_sites_e": {"Cu1": 0.48, "Cu2": 0.52, "Cu3": 0.53, "Cu4": 0.46, "As1": 0.77, "As2": 0.71, "S1": -0.87, "S2": -0.87, "S3": -0.82, "S4": -0.88, "S5": -0.88, "S6": -0.82}, "mean_basin_volumes_Å3": {"K": 21.4, "Cu": 13.7, "As": 17.4, "S": 26.0}}, "structure": {"cell": {"a": 6.296, "b": 8.884, "c": 10.322, "alpha": 90.68, "beta": 91.28, "gamma": 90.52}, "sites": [["K", "2i", 0.2059, 0.4331, 0.127], ["K", "2i", 0.2897, 0.5638, 0.6297], ["Cu", "2i", -0.0027, 0.0951, 0.3329], ["Cu", "2i", 0.0709, 0.8473, 0.0436], ["Cu", "2i", 0.4359, 0.1393, 0.5382], ["Cu", "2i", 0.4834, 0.2449, 0.8542], ["As", "2i", 0.0322, 0.8173, 0.348], ["As", "2i", 0.4851, 0.9502, 0.8549], ["S", "2i", 0.1338, 0.3017, 0.8264], ["S", "2i", 0.1359, 0.2703, 0.4738], ["S", "2i", 0.1526, 0.0826, 0.1382], ["S", "2i", 0.3519, 0.7293, 0.9458], ["S", "2i", 0.3534, 0.6978, 0.3355], ["S", "2i", 0.3648, 0.9144, 0.646]], "relaxed_in": "r²SCAN", "starting_structure": "a calculated one from the Materials Project"}, "ground_state": {"method": "r²SCAN", "program": "our DFT code", "energy_above_hull_meV_per_atom": 12, "magnetic_order": "none"}, "run_times": {"this_property": ["Our DFT code, r²SCAN single point with Bader charges (28 atoms, 72 k-points): 36 s on 16 vCPUs (AMD EPYC)."]}}